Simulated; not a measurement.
{"material": "amorphous SiO₂/largely crystalline HfO₂ with an oxide layer of 75% Nb and 25% Sc", "family": "dipole layers between amorphous silica and largely crystalline hafnia", "design": {"dopant": "Sc", "codopant": "Nb", "share": 75}, "added_cations_1e14_per_cm2": {"Nb": 5.44, "Sc": 1.81}, "method": "Learned potentials made this structure. NEP89 quenched the two films, and PET-MAD relaxed them, and then, with every mass set to 25 u, melted the middle of the stack at 5000 K, held it at 3200 K for 4.5 ps, cooled it to 1400 K in 9 ps and then to 100 K, and relaxed it. r²SCAN at 500 eV (PAW, Γ point, dipole correction) then relaxed it for up to 12 steps, towards 0.12 eV/Å. Atoms tagged 0 stayed where the potentials put them, and those tagged 2 moved as one body. The undoped stacks' and crystalline oxides' values were calculated beforehand in the DFT code, with the same PAW files. A threshold shift is the vacuum step of a blank, which is the same stack with a layer of HfO₂, less this stack's.", "check_against_measurements": "This method missed its check: for six elements, differences between mean shifts were 0.32 V off, where 0.25 was allowed and predicting no change gives 0.44. That supports a large change's direction, and not its size. The other quantities are unchecked. No measured shift was compared for Nb. Measured with Sc alone, in other stacks: −0.05 V for a whole film of its oxide, with fixed charge taken out (Adachi et al., ECS Transactions 11(4), 157, 2007).", "limits": "There is no silicon channel, gate metal or fixed charge, and the layer was put at the interface by hand. The potentials have no explicit long-range electrostatics. PET-MAD's energies favour large dipoles more than r²SCAN's do, so it probably exaggerates differences between layers. The slab's free faces can set its gap. The melt's height is fixed by an assumed volume for each oxide, which the added thickness mostly repeats.", "note": "This is one small glass. Its step scatters from glass to glass by 0.6 to 1.2 V, depending on the layer, so only the mean of many is a prediction. A state's shares are as the DFT code divides it among the atoms, and another division would give other shares.", "zero_of_the_shifts": "The blank only adds HfO₂ to HfO₂, which should shift nothing, yet its vacuum step lies 0.26 ± 0.05 V from that of the stack with no layer, for an unknown cause. So the zero of these shifts is unsure by about that much, and those from the blank were mostly more negative than the measured ones. This layer's mean shift is negative from the blank and positive from the stack with no layer, so the calculation doesn't show which way it moves a threshold.", "threshold_shift_of_all_cells_V": {"mean": -0.205, "standard_error": 0.066, "cells": 126, "mean_from_the_stack_with_no_layer": 0.056}, "r2SCAN": {"vacuum_step_hafnia_less_silica_eV": -1.983, "slab_gap_eV": 3.066, "highest_filled_state_shares": {"O": 0.95, "Si": 0.03, "Hf": 0.0, "Nb": 0.0, "Sc": 0.02}, "lowest_empty_state_shares": {"O": 0.33, "Si": 0.0, "Hf": 0.04, "Nb": 0.62, "Sc": 0.0}, "threshold_shift_V": 0.375, "largest_force_left_eV_per_angstrom": 0.327, "dopants": {"Nb": {"effective_coordination_number": 4.66, "oxygen_bond_angstrom": 1.909, "share_of_its_oxygens_on_Si": 0.31, "share_of_its_oxygens_on_Hf": 0.59}, "Sc": {"effective_coordination_number": 5.61, "oxygen_bond_angstrom": 2.128, "share_of_its_oxygens_on_Si": 0.45, "share_of_its_oxygens_on_Hf": 0.27}}, "Si_O_Si_bridges": 41, "oxygens_on_one_Si": 14, "O_O_bonds": 0}, "structure_from_the_learned_potentials": {"cell_angstrom": [10.5, 10.5, 29.0], "elements": "O O O Si O Si O Si O O O Si Si O Si O Si O O Si O O O Si Si O O O Si Si O Si O Si O Si O Si O Si O O Si O Si O O O O Si O O O O O O O O O O Si O Si O Si O O O O O Si O Hf Hf O Hf O O O O O O Hf O Hf Hf O Hf O Hf O O O O O Hf Hf Hf O O Hf O Hf O O O O Hf Hf O O O Hf O O O Hf O O Hf O O O Hf O O O O O O Hf O Hf O O O Hf O O Hf O O Hf O O Nb Sc O O Nb Nb O O O Nb O O O Nb O O O O O Sc Nb O O O O", "tags": "11101001101000111110100100000011100101010110010010110101001111001000111022211212212212111122111211121212112121212212112221222121211121221212122111111111111111111111111111", "positions_angstrom": [[2.914, 5.63, 9.729], [7.986, 2.12, 12.495], [4.595, 0.365, 9.627], [3.048, 6.274, 8.245], [5.974, 6.232, 9.879], [3.704, 4.766, 5.78], [3.866, 1.414, 7.29], [3.949, 3.618, 14.923], [10.232, 9.95, 14.391], [5.513, 8.206, 5.165], [9.919, 7.707, 17.083], [8.765, 9.824, 6.098], [5.03, 0.634, 8.107], [2.208, 0.648, 5.341], [3.412, 10.414, 10.627], [7.038, 0.067, 11.1], [5.693, 7.375, 8.794], [8.629, 8.453, 11.245], [8.475, 1.681, 9.674], [8.962, 6.721, 6.289], [6.242, 8.344, 12.198], [8.94, 5.704, 7.569], [10.147, 10.12, 5.253], [0.889, 9.004, 13.789], [7.987, 1.631, 8.084], [7.657, 6.452, 5.318], [0.04, 3.918, 8.726], [5.44, 9.821, 7.216], [5.764, 9.775, 5.609], [8.961, 4.293, 8.365], [2.69, 1.166, 11.345], [7.092, 8.952, 10.973], [0.737, 1.34, 8.96], [3.611, 1.467, 5.69], [2.461, 5.691, 5.177], [4.864, 8.761, 12.92], [8.666, 0.412, 7.288], [8.208, 1.189, 11.203], [1.766, 6.825, 7.424], [1.003, 10.251, 8.891], [6.324, 6.992, 7.362], [7.858, 4.422, 9.54], [3.515, 4.137, 10.07], [6.371, 1.542, 8.157], [6.106, 6.777, 5.757], [10.31, 9.469, 9.646], [8.414, 3.063, 7.435], [5.112, 5.533, 5.354], [2.327, 9.738, 9.658], [1.471, 6.856, 5.815], [6.452, 8.628, 9.512], [0.737, 8.961, 12.14], [4.819, 0.511, 5.013], [3.235, 3.852, 11.651], [8.879, 8.308, 6.694], [5.097, 3.88, 9.79], [3.632, 4.993, 7.4], [3.628, 3.132, 5.367], [3.933, 9.432, 11.794], [0.724, 2.949, 11.129], [9.974, 9.376, 11.218], [4.281, 7.374, 13.553], [1.202, 9.896, 5.76], [1.726, 8.403, 5.28], [6.435, 4.736, 10.287], [1.096, 9.805, 7.364], [4.09, 7.516, 8.443], [7.354, 10.024, 5.281], [3.432, 2.585, 16.07], [2.546, 3.138, 9.229], [0.975, 2.84, 9.508], [10.402, 6.494, 5.547], [4.005, 9.435, 23.553], [9.262, 9.43, 23.565], [5.152, 0.682, 23.987], [0.536, 0.586, 18.005], [1.858, 4.183, 20.174], [0.226, 2.43, 22.168], [1.558, 7.63, 20.351], [5.478, 5.934, 22.168], [5.148, 4.185, 23.982], [6.835, 9.394, 18.05], [4.001, 5.932, 23.552], [8.008, 2.43, 21.982], [2.888, 9.38, 19.852], [1.343, 0.682, 22.45], [6.896, 4.383, 20.208], [2.924, 6.007, 19.867], [9.348, 0.163, 18.86], [8.059, 6.069, 19.879], [0.229, 9.432, 22.17], [8.003, 5.934, 21.981], [6.818, 2.014, 18.074], [4.464, 2.728, 18.871], [4.067, 7.646, 20.129], [1.338, 7.681, 22.446], [0.5, 4.236, 18.263], [2.78, 2.265, 19.887], [9.225, 3.373, 18.058], [2.712, 0.687, 23.925], [1.381, 2.572, 15.608], [10.405, 7.676, 23.98], [5.383, 0.697, 18.642], [5.148, 7.682, 23.983], [9.012, 5.689, 15.167], [6.622, 0.445, 20.284], [7.966, 0.682, 23.943], [5.476, 7.597, 18.595], [4.003, 2.432, 23.555], [1.482, 0.623, 20.16], [2.751, 5.929, 21.963], [1.657, 6.149, 18.275], [1.339, 4.18, 22.448], [2.757, 9.443, 21.965], [5.272, 3.22, 14.151], [5.483, 9.435, 22.173], [6.574, 9.661, 15.933], [5.409, 7.735, 16.462], [2.708, 4.183, 23.921], [9.26, 2.428, 23.564], [0.223, 5.929, 22.164], [6.795, 7.759, 20.263], [7.963, 7.683, 23.938], [6.593, 4.183, 22.464], [10.405, 4.179, 23.982], [6.886, 3.989, 16.644], [2.756, 2.43, 21.964], [1.352, 9.186, 18.368], [2.709, 7.684, 23.915], [4.501, 5.589, 18.686], [8.003, 9.604, 19.785], [4.302, 9.352, 18.426], [9.257, 5.928, 23.564], [10.172, 1.586, 16.405], [7.962, 4.181, 23.938], [8.012, 9.44, 21.982], [5.986, 4.09, 18.426], [10.409, 0.679, 23.985], [1.993, 0.537, 16.386], [6.598, 0.683, 22.467], [3.964, 0.622, 20.12], [5.482, 2.432, 22.174], [6.593, 7.683, 22.465], [8.503, 2.991, 14.877], [7.76, 8.346, 15.011], [2.076, 2.571, 12.455], [9.272, 1.214, 14.079], [7.765, 0.706, 15.739], [5.14, 9.699, 14.261], [3.447, 0.236, 15.216], [8.151, 2.557, 16.699], [6.546, 5.747, 14.339], [6.682, 4.565, 11.833], [9.546, 0.372, 11.762], [9.367, 7.355, 15.254], [1.47, 2.395, 18.299], [2.39, 9.309, 14.364], [6.956, 6.134, 18.252], [0.297, 7.523, 18.708], [2.516, 3.728, 14.083], [4.071, 5.118, 15.621], [3.157, 1.311, 13.812], [4.968, 0.376, 16.501], [0.47, 7.487, 14.238], [7.049, 3.813, 13.57], [5.133, 6.517, 15.01], [9.324, 7.955, 19.838], [0.583, 2.155, 13.756], [9.902, 5.686, 19.205], [0.866, 4.27, 16.381]]}, "structure_after_r2SCAN": {"cell_angstrom": [10.5, 10.5, 29.0], "elements": "O O O Si O Si O Si O O O Si Si O Si O Si O O Si O O O Si Si O O O Si Si O Si O Si O Si O Si O Si O O Si O Si O O O O Si O O O O O O O O O O Si O Si O Si O O O O O Si O Hf Hf O Hf O O O O O O Hf O Hf Hf O Hf O Hf O O O O O Hf Hf Hf O O Hf O Hf O O O O Hf Hf O O O Hf O O O Hf O O Hf O O O Hf O O O O O O Hf O Hf O O O Hf O O Hf O O Hf O O Nb Sc O O Nb Nb O O O Nb O O O Nb O O O O O Sc Nb O O O O", "tags": "11101001101000111110100100000011100101010110010010110101001111001000111022211212212212111122111211121212112121212212112221222121211121221212122111111111111111111111111111", "positions_angstrom": [[2.905, 5.625, 9.729], [7.923, 2.09, 12.466], [4.57, 0.328, 9.609], [3.048, 6.274, 8.245], [5.967, 6.212, 9.858], [3.704, 4.766, 5.78], [3.866, 1.414, 7.29], [3.845, 3.396, 14.912], [9.97, 9.649, 14.292], [5.513, 8.206, 5.165], [9.54, 7.199, 16.716], [8.765, 9.824, 6.098], [5.03, 0.634, 8.107], [2.208, 0.648, 5.341], [3.358, 10.373, 10.559], [6.981, 0.012, 11.128], [5.685, 7.36, 8.783], [8.556, 8.398, 11.249], [8.443, 1.645, 9.676], [8.962, 6.721, 6.289], [6.131, 8.226, 12.121], [8.94, 5.704, 7.569], [10.147, 10.12, 5.253], [0.677, 8.772, 13.694], [7.987, 1.631, 8.084], [7.657, 6.452, 5.318], [0.04, 3.918, 8.726], [5.44, 9.821, 7.216], [5.764, 9.775, 5.609], [8.961, 4.293, 8.365], [2.67, 1.139, 11.28], [7.023, 8.902, 10.963], [0.696, 1.333, 8.927], [3.611, 1.467, 5.69], [2.461, 5.691, 5.177], [4.695, 8.552, 12.767], [8.666, 0.412, 7.288], [8.138, 1.154, 11.191], [1.766, 6.825, 7.424], [0.933, 10.242, 8.875], [6.324, 6.992, 7.362], [7.844, 4.404, 9.539], [3.479, 4.128, 10.094], [6.371, 1.542, 8.157], [6.106, 6.777, 5.757], [10.21, 9.467, 9.594], [8.414, 3.063, 7.435], [5.112, 5.533, 5.354], [2.247, 9.709, 9.628], [1.471, 6.856, 5.815], [6.433, 8.622, 9.481], [0.656, 8.883, 12.054], [4.819, 0.511, 5.013], [3.133, 3.818, 11.662], [8.879, 8.308, 6.694], [5.065, 3.864, 9.841], [3.632, 4.993, 7.4], [3.628, 3.132, 5.367], [3.823, 9.332, 11.683], [0.652, 2.885, 11.099], [9.889, 9.331, 11.163], [4.005, 7.162, 13.258], [1.202, 9.896, 5.76], [1.726, 8.403, 5.28], [6.42, 4.722, 10.291], [1.096, 9.805, 7.364], [4.09, 7.516, 8.443], [7.354, 10.024, 5.281], [3.282, 2.362, 16.034], [2.524, 3.13, 9.23], [0.956, 2.821, 9.485], [10.402, 6.494, 5.547], [3.531, 9.258, 23.314], [8.788, 9.253, 23.326], [4.677, 0.505, 23.748], [0.13, 0.43, 17.814], [1.408, 4.002, 19.951], [-0.249, 2.253, 21.929], [1.079, 7.446, 20.107], [5.003, 5.757, 21.929], [4.674, 4.008, 23.743], [6.43, 9.159, 17.875], [3.527, 5.754, 23.313], [7.533, 2.253, 21.743], [2.415, 9.199, 19.603], [0.868, 0.505, 22.211], [6.453, 4.205, 19.953], [2.476, 5.846, 19.646], [8.895, -0.07, 18.549], [7.621, 5.904, 19.642], [-0.246, 9.255, 21.931], [7.529, 5.757, 21.742], [6.359, 1.865, 17.828], [4.098, 2.569, 18.748], [3.596, 7.498, 19.924], [0.863, 7.504, 22.207], [0.11, 4.007, 18.105], [2.391, 2.098, 19.659], [9.044, 2.807, 18.066], [2.237, 0.51, 23.686], [1.224, 2.411, 15.549], [9.93, 7.499, 23.741], [4.962, 0.546, 18.445], [4.673, 7.505, 23.744], [8.627, 5.452, 14.336], [6.198, 0.27, 20.053], [7.492, 0.505, 23.704], [5.026, 7.432, 18.405], [3.528, 2.254, 23.316], [1.018, 0.47, 19.904], [2.276, 5.751, 21.724], [1.239, 5.966, 18.049], [0.865, 4.003, 22.208], [2.282, 9.266, 21.726], [5.197, 3.092, 14.168], [5.008, 9.258, 21.934], [6.318, 9.433, 15.764], [4.972, 7.605, 16.292], [2.234, 4.006, 23.682], [8.785, 2.251, 23.326], [-0.252, 5.752, 21.926], [6.34, 7.58, 20.066], [7.488, 7.506, 23.699], [6.119, 4.006, 22.225], [9.93, 4.002, 23.743], [6.87, 3.885, 16.618], [2.281, 2.253, 21.725], [0.855, 8.978, 18.105], [2.234, 7.507, 23.676], [4.08, 5.435, 18.524], [7.583, 9.411, 19.556], [3.838, 9.185, 18.202], [8.783, 5.751, 23.325], [9.918, 1.341, 16.141], [7.487, 4.004, 23.699], [7.537, 9.263, 21.743], [5.593, 3.933, 18.167], [9.935, 0.502, 23.746], [1.736, 0.33, 16.29], [6.123, 0.506, 22.228], [3.504, 0.427, 19.901], [5.008, 2.255, 21.935], [6.118, 7.506, 22.226], [8.296, 2.79, 14.848], [7.503, 8.134, 14.814], [1.984, 2.48, 12.408], [9.148, 1.066, 14.014], [7.497, 0.482, 15.635], [4.904, 9.44, 14.146], [3.185, -0.017, 15.136], [7.888, 2.27, 16.608], [6.141, 5.676, 14.382], [6.658, 4.591, 11.844], [9.474, 0.316, 11.742], [9.049, 7.064, 14.83], [1.224, 2.224, 17.994], [2.156, 9.025, 14.343], [6.516, 6.0, 18.036], [-0.149, 7.304, 18.383], [2.41, 3.56, 14.068], [3.882, 4.872, 15.677], [2.952, 1.105, 13.766], [4.724, 0.146, 16.34], [0.247, 7.222, 13.992], [7.015, 3.861, 13.592], [4.655, 6.385, 14.874], [8.86, 7.745, 19.512], [0.457, 2.007, 13.682], [9.433, 5.446, 18.94], [0.451, 4.064, 16.218]]}, "run_times": ["melt and quench of 2 cells with the learned potential PET-MAD, 64 runs (170 atoms): 2,147 to 6,907 s each on 4 vCPUs (AMD EPYC, Intel Xeon).", "r²SCAN relaxation, 126 runs (170 atoms): 148 to 974 s each on 16 vCPUs (AMD EPYC, Intel Xeon).", "HSE06 single point, 4 runs (170 atoms): 543 to 800 s each on 16 vCPUs (AMD EPYC, Intel Xeon)."]}